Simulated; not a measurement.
{"formula": "C8H7BrO4", "space_group": "P2_1/c", "property": "electric field gradients and quadrupole couplings", "method": {"name": "r²SCAN+rVV10", "program": "dft", "known_error": "In our tests on 74 crystals, 83 quadrupole couplings of various elements lay typically 10% from the measured ones, and within 25% four times in five, though small ones can be far off."}, "notes": ["The gradients are for atoms at rest. Vzz is the tensor's principal value of largest size. A coupling is the size of eQVzz/h, for the isotope's tabulated quadrupole moment Q (Stone, IAEA, INDC(NDS)-0833, 2021). A site's number counts its element's sites in the structure's order.", "Our tests had no ²H. Where water or a CH₃, NH₃ or NH₄ group turns, a measured coupling is an average, and can be far smaller.", "The remaining notes are on the crystal's structure and ground state.", "In a crystal of molecules, the gap in r²SCAN+rVV10 was typically 35 to 45% narrower than by G₀W₀ in our tests."], "caution": "Some of these results are doubtful; see the notes after them.", "values": {"sites": {"C1": {"Vzz_1e21_V_per_m2": 3.16, "asymmetry": 0.43}, "C2": {"Vzz_1e21_V_per_m2": -3.69, "asymmetry": 0.17}, "C3": {"Vzz_1e21_V_per_m2": 5.0, "asymmetry": 0.08}, "C4": {"Vzz_1e21_V_per_m2": 1.94, "asymmetry": 0.71}, "C5": {"Vzz_1e21_V_per_m2": -3.03, "asymmetry": 0.98}, "C6": {"Vzz_1e21_V_per_m2": 1.37, "asymmetry": 0.45}, "C7": {"Vzz_1e21_V_per_m2": -2.53, "asymmetry": 0.89}, "C8": {"Vzz_1e21_V_per_m2": -3.56, "asymmetry": 0.5}, "H1": {"Vzz_1e21_V_per_m2": 2.7, "asymmetry": 0.05, "isotope": "2H", "quadrupole_coupling_size_MHz": 0.187, "highest_NQR_line_MHz": 0.142}, "H2": {"Vzz_1e21_V_per_m2": 2.78, "asymmetry": 0.09, "isotope": "2H", "quadrupole_coupling_size_MHz": 0.192, "highest_NQR_line_MHz": 0.149}, "H3": {"Vzz_1e21_V_per_m2": 2.7, "asymmetry": 0.04, "isotope": "2H", "quadrupole_coupling_size_MHz": 0.187, "highest_NQR_line_MHz": 0.142}, "H4": {"Vzz_1e21_V_per_m2": 2.77, "asymmetry": 0.08, "isotope": "2H", "quadrupole_coupling_size_MHz": 0.191, "highest_NQR_line_MHz": 0.147}, "H5": {"Vzz_1e21_V_per_m2": 2.7, "asymmetry": 0.1, "isotope": "2H", "quadrupole_coupling_size_MHz": 0.187, "highest_NQR_line_MHz": 0.145}, "H6": {"Vzz_1e21_V_per_m2": 2.78, "asymmetry": 0.08, "isotope": "2H", "quadrupole_coupling_size_MHz": 0.192, "highest_NQR_line_MHz": 0.148}, "H7": {"Vzz_1e21_V_per_m2": 2.79, "asymmetry": 0.05, "isotope": "2H", "quadrupole_coupling_size_MHz": 0.193, "highest_NQR_line_MHz": 0.147}, "O1": {"Vzz_1e21_V_per_m2": 15.7, "asymmetry": 0.33, "isotope": "17O", "quadrupole_coupling_size_MHz": 9.71, "highest_NQR_line_MHz": 2.85}, "O2": {"Vzz_1e21_V_per_m2": 14.5, "asymmetry": 0.47, "isotope": "17O", "quadrupole_coupling_size_MHz": 8.97, "highest_NQR_line_MHz": 2.59}, "O3": {"Vzz_1e21_V_per_m2": -14.9, "asymmetry": 0.07, "isotope": "17O", "quadrupole_coupling_size_MHz": 9.2, "highest_NQR_line_MHz": 2.76}, "O4": {"Vzz_1e21_V_per_m2": -14.6, "asymmetry": 0.11, "isotope": "17O", "quadrupole_coupling_size_MHz": 9.04, "highest_NQR_line_MHz": 2.71}, "Br": {"Vzz_1e21_V_per_m2": 79.9, "asymmetry": 0.16, "Vzz_axis": "towards a neighbouring C", "isotope": "79Br", "quadrupole_coupling_size_MHz": 596, "highest_NQR_line_MHz": 299}}}, "structure": {"cell": {"a": 3.829, "b": 21.918, "c": 10.025, "beta": 99.56}, "sites": [["C", "4e", 0.0439, 0.155, 0.1054], ["C", "4e", 0.0578, 0.0972, 0.1778], ["C", "4e", 0.1092, 0.5685, 0.9041], ["C", "4e", 0.12, 0.5457, 0.3639], ["C", "4e", 0.1198, 0.0119, 0.7902], ["C", "4e", 0.1542, 0.6666, 0.5314], ["C", "4e", 0.2544, 0.1935, 0.1883], ["C", "4e", 0.42, 0.1608, 0.3094], ["H", "4e", 0.0017, 0.6498, 0.6071], ["H", "4e", 0.1503, 0.0807, 0.5733], ["H", "4e", 0.1994, 0.7153, 0.548], ["H", "4e", 0.2066, 0.6048, 0.8456], ["H", "4e", 0.2888, 0.5467, 0.4622], ["H", "4e", 0.2918, 0.5601, 0.9972], ["H", "4e", 0.4052, 0.6422, 0.5494], ["O", "4e", 0.0914, 0.5121, 0.8299], ["O", "4e", 0.2799, 0.1021, 0.2996], ["O", "4e", 0.2993, 0.0556, 0.8355], ["O", "4e", 0.3578, 0.6756, 0.0974], ["Br", "4e", 0.3515, 0.2254, 0.6603]], "relaxed_in": "r²SCAN+rVV10", "starting_structure": "a measured one from the Crystallography Open Database"}, "ground_state": {"method": "r²SCAN+rVV10", "program": "dft", "energy_above_hull_meV_per_atom": 276, "magnetic_order": "none"}, "notes_on_the_results": {"notes": ["By Löwdin's projections, Br's p orbital along the axis of Vzz holds 1.15 electrons, and the two across it 1.92 each on average. These counts move charge from anions to cations, so they compare only between sites with like neighbours, and to about 0.03 electron. In our tests such counts followed large changes of a gradient, but not always those of about 10%.", "Where the asymmetry is near 1, Vzz's sign and axis say little.", "The remaining notes are on the crystal's structure and ground state.", "Its volume ends 5% smaller than in the measured structure from which it began. The calculation leaves out thermal and zero-point expansion."]}, "run_times": {"this_property": ["r²SCAN+rVV10 single point with electric field gradients (80 atoms, 48 k-points): 48 s on 16 vCPUs (Intel Xeon).", "r²SCAN+rVV10 single point (80 atoms, 48 k-points): 78 s on 16 vCPUs (Intel Xeon).", "Together these used 34 vCPU-minutes."]}}